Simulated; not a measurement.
{"formula": "KTlCO3", "space_group": "C2/c", "property": "relaxed structure and formation energy", "method": {"name": "r²SCAN", "program": "our DFT code", "known_error": "On oxides and halides in our tests, it missed measured formation enthalpies by 0.07 eV per atom and volumes by 1% on average. Its competing phases and elements may have used any of our builds. Put on one zero, their energies agreed within 0.13 meV per atom in nine of ten, but about one magnetic run in fifty ended in another state."}, "notes": ["A learned potential took the relaxation's first steps, and DFT finished it. No distortion of lower symmetry was looked for, except any that an order of spins or orbitals brings, so the crystal may be unstable against one.", "The values with spin–orbit coupling rest on a further run, with no atom moved. All the others leave it out. In our tests on six compounds, our DFT code and VASP differed by 0.01 eV per atom on average in the coupling's effect on the formation energy.", "The hull is built from a list of measured and predicted phases of these elements, in the same method. Most of those were relaxed by a learned potential and then loosely by DFT, which in a few left the potential's cell as it was.", "Without spin–orbit coupling, which lowers free atoms of Tl, Pb, Bi and Po, the cohesive energy is too high.", "A label such as O1 counts that element's sites, in the structure's order.", "The formation energy is relative to bcc K, hcp Tl, graphite and O₂ molecules.", "Our list of phases has no other structure of this formula, so none was compared.", "The gap in r²SCAN is typically 20 to 30% too narrow, by our tests.", "With spin–orbit coupling a gap in r²SCAN is usually too narrow, so it needn't be nearer the real one than the gap without."], "structure": {"cell": {"a": 5.891, "b": 9.88, "c": 6.793, "beta": 98.39}, "sites": [["K", "4a", 0, 0, 0], ["Tl", "4e", 0, 0.3368, 0.25], ["C", "4e", 0, 0.6583, 0.25], ["O", "4e", 0, 0.7883, 0.25], ["O", "8f", 0.1693, 0.4079, 0.6941]], "relaxed_in": "r²SCAN", "before_relaxation": {"source": "a calculated one, made by putting other elements into a structure from the Materials Project or the Crystallography Open Database and relaxing it with the learned potential PET-OMat", "space_group": "C2/c", "cell": {"a": 5.876, "b": 10.078, "c": 7.132, "beta": 96.96}, "sites": [["K", "4a", 0, 0, 0], ["Tl", "4e", 0, 0.3386, 0.25], ["C", "4e", 0, 0.664, 0.25], ["O", "4e", 0, 0.7932, 0.25], ["O", "8f", 0.178, 0.4012, 0.7049]]}}, "values": {"formation_energy_eV_per_atom": -1.56, "energy_above_hull_meV_per_atom": 10, "cohesive_energy_eV_per_atom": 4.74, "band_gap_eV": 3.65, "gap_is_direct": false, "least_direct_gap_eV": 3.75, "density_g_per_cm3": 5.15, "volume_Å3_per_atom": 16.3, "magnetic_order": "none", "formation_energy_with_spin_orbit_eV_per_atom": -1.531, "band_gap_with_spin_orbit_eV": 3.45, "least_direct_gap_with_spin_orbit_eV": 3.55, "dimensions_of_bonding": 3, "is_polar": false, "nearest_neighbours_Å": {"C–O": 1.29, "K–O": 2.67, "Tl–O": 2.76}, "neighbours": {"K": "6 O (2 at 2.67, 2 at 2.69 and 2 at 2.79 Å) [KO₆ octahedron, angles 81 to 99°]", "Tl": "8 O at 2.76 to 3.12 Å [2 more O at 3.61 Å]", "C": "3 O (1 at 1.29 and 2 at 1.30 Å)", "O1": "1 C at 1.29 Å, 2 K at 2.69 Å and 2 Tl at 2.98 Å", "O2": "1 C at 1.30 Å, 2 K at 2.67 and 2.79 Å and 3 Tl (1 at 2.76, 1 at 3.09 and 1 at 3.12 Å)"}, "shortest_distances_of_other_pairs_Å": {"Tl–C": 3.18, "K–K": 3.4, "K–Tl": 3.56}, "lowest_mixture_of_other_formulas": [{"formula": "K2CO3", "space_group": "P2_1/c", "share_of_atoms": 0.5, "formation_energy_eV_per_atom": -1.914, "structure_is_from": "the Materials Project"}, {"formula": "Tl2CO3", "space_group": "C2/m", "share_of_atoms": 0.5, "formation_energy_eV_per_atom": -1.226, "structure_is_from": "the Materials Project"}], "energy_above_that_mixture_meV_per_atom": 10}, "notes_on_the_results": {"notes": ["Through its 8 O, Tl shares edges with 4 Tl and 3 C, and corners with 6 Tl and 2 C. Through its 3 O, C shares edges with 3 Tl, and corners with 2 Tl. That count leaves out K.", "No moments survive from a start with parallel spins.", "The band gap is indirect, from Γ to the zone-boundary point k = (0.5, 0.5, −0.5). The least direct gap lies at the zone-boundary point k = (0.5, 0.5, −0.5). Here k is in the reciprocal axes of the conventional cell."]}, "run_times": {"relaxation_and_ground_state": ["The learned potential PET-MAD, first guess at the structure, which DFT may not use (12 atoms): 18 s on 4 vCPUs (AMD EPYC).", "Our DFT code, r²SCAN single point, 3 runs (12 atoms): from 6 s (30 k-points) to 11 s (245 k-points) on 4 vCPUs (AMD EPYC), summing to 24 s.", "Our DFT code, r²SCAN relaxation (12 atoms, 48 k-points, 6 steps): 16 s on 4 vCPUs (Intel Xeon).", "Our DFT code, r²SCAN single point with band energies (12 atoms, 48 k-points, bands at 106 k-points): 6 s on 16 vCPUs (Intel Xeon).", "Our DFT code, r²SCAN single point with band energies (12 atoms, 48 k-points, bands at 45 k-points): 6 s on 4 vCPUs (AMD EPYC).", "Our DFT code, r²SCAN+SOC single point with band energies, 2 runs (12 atoms, 30 k-points): 7 s (bands at 12 k-points) and 19 s (with a search for the band edges over many further k-points) on 16 vCPUs (Intel Xeon).", "Together these used 13 vCPU-minutes."]}}